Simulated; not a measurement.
{"formula": "KLiHfCl6", "space_group": "P-31c", "property": "refractive index and optical absorption", "method": {"name": "r²SCAN+rVV10 by independent particles, moved to HSE06's gap, without excitons, local fields, phonons or spin–orbit coupling", "program": "dft", "known_error": "In our tests on 54 crystals with direct gaps over 1.2 eV, it missed the refractive index measured below the gap by 3% on average, while Abbe numbers were about a quarter too high, and absorption near the edge was often only half the measured."}, "notes": ["The onsets rest on HSE06's gap, which is too narrow in such halides, and leave out excitons, which lower a real edge and so take back part of that error. In our tests on five, that gap lay from 1.5 eV under the measured edge of absorption to 0.3 above it.", "The remaining notes are on the crystal's structure and ground state.", "The gap of a halide in r²SCAN+rVV10 is typically 25 to 35% too narrow, by our tests."], "caution": "Some of these results are doubtful; see the notes after them.", "values": {"refractive_index_at_long_wavelengths": 1.71, "electronic_permittivity": 2.93, "refractive_index_at_589_nm": 1.74, "birefringence_at_long_wavelengths": 0.004, "birefringence_at_589_nm": 0.005, "abbe_number": 35, "onset_of_direct_absorption_at_1_per_μm_eV": 5.79, "onset_above_band_gap_eV": 0.01, "onset_of_direct_absorption_at_10_per_μm_eV": 5.82, "direct_absorption_at_589_nm_per_μm": 0, "efficiency_of_an_ideal_solar_cell_0.5_μm_thick_by_direct_absorption_percent": 0.0}, "structure": {"cell": {"a": 6.496, "c": 13.368}, "sites": [["K", "2b", 0, 0, 0], ["Li", "2c", "1/3", "2/3", 0.25], ["Hf", "2d", "2/3", "1/3", 0.25], ["Cl", "12i", 0.0109, 0.3745, 0.6439]], "relaxed_in": "r²SCAN+rVV10", "starting_structure": "a calculated one from the Alexandria database"}, "ground_state": {"method": "r²SCAN+rVV10", "program": "dft", "energy_above_hull_meV_per_atom": 18, "magnetic_order": "none"}, "notes_on_the_results": {"notes": ["Every transition is moved up by 0.96 eV, which makes the least direct gap 5.79 eV, as in HSE06. That is also its band gap, to within 0.02 eV.", "The transition across r²SCAN+rVV10's least direct gap, at Γ, is weak: its Kane energy 2|p|²/m is 0.11 eV, as a mean over polarisations (0.16 across c and 0.00 along c). That is summed over the 2 transitions within about 0.03 eV of the lowest. The first transition at that point whose mean Kane energy is 1 eV or more lies 0.18 eV higher. But absorption is strong just above that gap, so the transition across the least direct gap doesn't describe the edge.", "Up to 13 eV, the mean ε₂, smoothed by 0.1 eV, has peaks of 5.7 at 6.4 eV, 3.4 at 8.9 eV, 4.1 at 10.6 eV and 3.4 at 12.5 eV.", "Spin–orbit coupling, which is left out, narrows the least direct gap by 0.09 eV, and may move the onsets by as much."]}, "run_times": {"this_property": ["HSE06 single point with band energies (18 atoms, 12 k-points, bands at 4 k-points): 26 s on 16 vCPUs (Intel Xeon).", "r²SCAN+rVV10 single point with independent-particle optics (18 atoms, 48 k-points, 178 bands, k·p interpolation between the k-points): 78 s on 4 vCPUs (Intel Xeon).", "r²SCAN+rVV10 single point with independent-particle optics (18 atoms, 48 k-points, 1 k-point for the optics, 59 empty bands): 51 s on 4 vCPUs (Intel Xeon).", "Together these used 16 vCPU-minutes."]}}